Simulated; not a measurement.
{"formula": "Ba3AlO5", "space_group": "I4/mcm", "property": "phonon spectrum", "method": {"name": "harmonic phonons by finite displacements in r²SCAN", "program": "Our DFT code for the forces and phonopy 4.13 for the interpolation, with our own scripts for the force constants and sums", "known_error": "In our tests of r²SCAN, 11 of 136 crystals with a measured structure had an imaginary mode, and in 7 crystals whose lowest mode was at 20i to 73i cm⁻¹, VASP's lay within 9 cm⁻¹ of it."}, "notes": ["The force constants are from frozen waves at 4 distinct wavevectors, on a superlattice that is at least 14 Å across.", "The electrons are smeared by 0.15 eV, which weakens any anomaly that comes from the Fermi surface.", "The zone's boundary is listed only where a wave doubles the cell.", "The k-points can move a metal's low modes far: in our tests a denser mesh raised one by half in one metal, and made a large imaginary one real in another.", "The spectrum is that of this magnetic state, and weak moments that the real metal lacks could hide an instability.", "The dispersion's lines are in the reciprocal axes of the conventional cell, and run from Γ up to the wave that doubles the primitive cell. A point with * is interpolated, which is least sure for the lowest branches, and can make a real mode imaginary. A mode with * that lies below the lowest calculated one may be the interpolation's own error.", "A negative frequency is an imaginary one.", "Wavevectors q are in the reciprocal axes of the conventional cell.", "The remaining notes are on the crystal's structure and ground state.", "Without a U, r²SCAN can turn an insulating oxide or halide with moments into a metal.", "r²SCAN can give a metal moments that are too large, or that the real one lacks, and can choose the wrong order."], "caution": "Some of these results are doubtful; see the notes after them.", "structure": {"cell": {"a": 7.23, "c": 11.661}, "sites": [["Ba", "4a", 0, 0, 0.25], ["Ba", "8h", 0.1769, 0.6769, 0], ["Al", "4b", 0, 0.5, 0.25], ["O", "4c", 0, 0, 0], ["O", "16l", 0.1345, 0.6345, 0.3449]], "relaxed_in": "r²SCAN", "starting_structure": "a calculated one from the Alexandria database"}, "values": {"has_imaginary_modes": true, "most_imaginary_frequency_cm-1": -184, "most_imaginary_at": "q = (1/2, 0, 1/2)", "highest_frequency_cm-1": 740, "optical_frequencies_at_gamma_cm-1": [50, 51, 51, 66, 73, 73, 79, 90, 90, 95, 101, 108, 116, 119, 127, 127, 129, 129, 134, 134, 144, 144, 144, 153, 163, 163, 167, 170, 182, 235, 243, 267, 279, 279, 294, 294, 331, 343, 354, 361, 361, 401, 401, 641, 658, 685, 685, 699, 699, 728, 737], "frequencies_at_zone_boundary_cm-1": {"q = (1/2, 0, 1/2)": [-184, -184, 50, 50, 58, 58, 71, 71, 87, 87, 91, 91, 95, 95, 102, 102, 115, 115, 123, 123, 128, 128, 141, 141, 150, 150, 153, 153, 171, 171, 178, 178, 200, 200, 262, 262, 285, 285, 301, 301, 313, 313, 375, 375, 380, 380, 647, 647, 689, 689, 692, 692, 735, 735], "q = (1/2, 1/2, 0)": [51, 55, 58, 58, 66, 67, 70, 76, 80, 85, 91, 99, 101, 104, 108, 116, 117, 120, 123, 123, 136, 137, 138, 143, 152, 158, 158, 165, 181, 182, 196, 230, 233, 247, 247, 250, 284, 291, 301, 326, 335, 342, 370, 372, 376, 385, 639, 659, 686, 687, 691, 692, 733, 737], "q = (0, 0, 1)": [61, 63, 63, 66, 66, 69, 69, 74, 81, 91, 93, 97, 97, 97, 97, 112, 122, 122, 126, 126, 127, 133, 147, 147, 148, 148, 151, 168, 168, 210, 212, 218, 236, 242, 252, 278, 278, 294, 319, 322, 322, 344, 360, 360, 370, 370, 636, 641, 691, 691, 693, 693, 729, 740]}, "dispersion_cm-1": {"(ζ, 0, 0)": {"ζ = 0": [0, 0, 0, 50, 51, 51, 66, 73, 73, 79, 90, 90, 95, 101, 108, 116, 119, 127, 127, 129, 129, 134, 134, 144, 144, 144, 153, 163, 163, 167, 170, 182, 235, 243, 267, 279, 279, 294, 294, 331, 343, 354, 361, 361, 401, 401, 641, 658, 685, 685, 699, 699, 728, 737], "ζ = 1/2*": [-187, -182, 46, 57, 58, 63, 66, 75, 83, 84, 90, 90, 95, 97, 98, 104, 110, 117, 118, 125, 128, 141, 141, 143, 143, 150, 152, 158, 163, 171, 175, 187, 191, 208, 244, 270, 291, 291, 296, 302, 311, 316, 372, 373, 380, 384, 641, 653, 689, 689, 692, 693, 733, 736], "ζ = 1": [61, 63, 63, 66, 66, 69, 69, 74, 81, 91, 93, 97, 97, 97, 97, 112, 122, 122, 126, 126, 127, 133, 147, 147, 148, 148, 151, 168, 168, 210, 212, 218, 236, 242, 252, 278, 278, 294, 319, 322, 322, 344, 360, 360, 370, 370, 636, 641, 691, 691, 693, 693, 729, 740]}, "(ζ, ζ, 0)": {"ζ = 0": [0, 0, 0, 50, 51, 51, 66, 73, 73, 79, 90, 90, 95, 101, 108, 116, 119, 127, 127, 129, 129, 134, 134, 144, 144, 144, 153, 163, 163, 167, 170, 182, 235, 243, 267, 279, 279, 294, 294, 331, 343, 354, 361, 361, 401, 401, 641, 658, 685, 685, 699, 699, 728, 737], "ζ = 1/4*": [-66, -53, 15, 42, 54, 56, 69, 72, 81, 81, 85, 85, 92, 104, 104, 105, 105, 116, 124, 127, 131, 137, 138, 143, 146, 150, 154, 166, 166, 167, 178, 200, 222, 240, 250, 258, 271, 272, 301, 304, 309, 346, 368, 371, 389, 392, 640, 659, 685, 688, 692, 695, 733, 735], "ζ = 7/24*": [-67, -43, 31, 45, 56, 57, 68, 74, 79, 83, 84, 90, 91, 104, 104, 105, 106, 115, 124, 131, 134, 137, 138, 143, 144, 150, 160, 164, 166, 173, 179, 206, 221, 238, 254, 262, 272, 278, 293, 299, 313, 344, 369, 372, 387, 388, 640, 659, 686, 689, 690, 694, 734, 735], "ζ = 1/2": [51, 55, 58, 58, 66, 67, 70, 76, 80, 85, 91, 99, 101, 104, 108, 116, 117, 120, 123, 123, 136, 137, 138, 143, 152, 158, 158, 165, 181, 182, 196, 230, 233, 247, 247, 250, 284, 291, 301, 326, 335, 342, 370, 372, 376, 385, 639, 659, 686, 687, 691, 692, 733, 737]}, "(0, 0, ζ)": {"ζ = 0": [0, 0, 0, 50, 51, 51, 66, 73, 73, 79, 90, 90, 95, 101, 108, 116, 119, 127, 127, 129, 129, 134, 134, 144, 144, 144, 153, 163, 163, 167, 170, 182, 235, 243, 267, 279, 279, 294, 294, 331, 343, 354, 361, 361, 401, 401, 641, 658, 685, 685, 699, 699, 728, 737], "ζ = 1/2*": [39, 39, 57, 61, 61, 69, 72, 72, 76, 81, 94, 95, 95, 101, 108, 112, 123, 125, 125, 128, 128, 140, 140, 140, 145, 145, 145, 167, 167, 185, 195, 196, 235, 243, 256, 279, 279, 304, 304, 314, 335, 349, 360, 360, 389, 389, 639, 649, 687, 687, 697, 697, 728, 739], "ζ = 1": [61, 63, 63, 66, 66, 69, 69, 74, 81, 91, 93, 97, 97, 97, 97, 112, 122, 122, 126, 126, 127, 133, 147, 147, 148, 148, 151, 168, 168, 210, 212, 218, 236, 242, 252, 278, 278, 294, 319, 322, 322, 344, 360, 360, 370, 370, 636, 641, 691, 691, 693, 693, 729, 740]}}, "density_of_states": {"bin_width_cm-1": 40, "percent_of_modes": [1, 12, 17, 18, 7, 4, 7, 6, 3, 7, 0, 0, 0, 0, 0, 0, 3, 7, 4], "percent_imaginary": 3.0}, "mean_frequency_cm-1": null, "zero_point_energy_meV_per_atom": null, "vibrational_entropy_J_per_K_mol_atoms": null, "isochoric_heat_capacity_J_per_K_mol_atoms": null}, "ground_state": {"method": "r²SCAN", "program": "our DFT code", "energy_above_hull_meV_per_atom": 55, "magnetic_order": "ferromagnetic"}, "notes_on_the_results": {"notes": ["The imaginary modes weren't calculated again with more k-points, although too few can make one where the bands are steep.", "There are imaginary modes at 1 of the 4 wavevectors that were calculated. The lowest calculated mode is 184i cm⁻¹ at q = (1/2, 0, 1/2). It has 62% of its kinetic energy on O and 38% on Ba, and moves the atoms mostly perpendicular to c. O moves furthest. So in r²SCAN the crystal would distort at 0 K, but that functional can invent such a mode in a magnetic metal. In our test it gave a stable ferromagnet (hcp Co) a mode of about 250i cm⁻¹ in two codes, where PBEsol has a real one at 266 cm⁻¹.", "The sums over the modes don't count as values, since they need every mode to be real. With every imaginary mode, which is 3.0% of all, taken as a real one of the same size, the sums over the zone give a mean frequency of 249 cm⁻¹, a zero-point energy of 46.4 meV per atom, and at 298 K an entropy of 30.2 and a heat capacity of 21.3 J/(K·mol of atoms). The lowest gap in the spectrum runs from 401 to 636 cm⁻¹.", "It's calculated as a metal, without LO–TO splitting, so if the real crystal has a gap, the top of each band of modes may be too low.", "The forces are those of its calculated ferromagnetic order at 0 K."]}, "run_times": {"this_property": ["Our DFT code, r²SCAN single point (18 atoms, 128 k-points, spin-polarised): 23 s on 4 vCPUs (AMD EPYC).", "Our DFT code, r²SCAN single point, 41 runs (spin-polarised): from 43 s (18 atoms, 128 k-points) to 4.0 min (36 atoms, 64 k-points) on 16 vCPUs (AMD EPYC), summing to 87 min.", "phonopy, phonon spectrum and thermal properties from given force constants (18 atoms): 2 s on 4 vCPUs (Intel Xeon).", "phonopy, phonon density of states from given force constants (18 atoms): 2 s on 4 vCPUs (Intel Xeon).", "phonopy, phonon dispersion from given force constants (18 atoms): 1 s on 4 vCPUs (Intel Xeon).", "Together these used 23 vCPU-hours."]}}